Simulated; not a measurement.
{"formula": "Na4PuHf3S8", "space_group": "R-3m", "property": "band gap", "method": {"name": "HSE06, without phonons or spin–orbit coupling", "program": "dft", "known_error": "In our tests HSE06 left no gap in two magnets that are measured to have one of about 1 eV or more."}, "notes": ["The calculation keeps the crystal's symmetry, so it could miss a gap that needs orbitals or charges to order, or atoms to pair.", "The remaining notes are on the crystal's structure and ground state.", "A partly filled 5f shell has several states in r²SCAN, and a calculation can end in one that is up to 0.1 eV per atom above the lowest, with another gap and another ranking of the magnetic orders. In our tests, r²SCAN's volumes for metals with moments on plutonium ran from 6% too small to 10% too large.", "The ground state's moments on plutonium are the spins alone, without the orbital moments that spin–orbit coupling brings. The real moments on plutonium, and their order, may be quite different, and in many such metals they vanish.", "DFT can miss strong correlation in the 5f bands of plutonium, so the real states at the Fermi level may be quite different.", "r²SCAN can give a metal moments that are too large, or that the real one lacks, and can choose the wrong order."], "structure": {"cell": {"a": 7.482, "c": 20.163}, "sites": [["Na", "3a", 0, 0, 0], ["Na", "9e", 0.5, 0, 0], ["Pu", "3b", 0, 0, 0.5], ["Hf", "9d", 0.5, 0, 0.5], ["S", "6c", 0, 0, 0.2395], ["S", "18h", 0.1578, 0.8422, 0.0909]], "relaxed_in": "r²SCAN", "starting_structure": "a calculated one from the Alexandria database"}, "values": {"band_gap_eV": 0.0}, "ground_state": {"method": "r²SCAN", "program": "dft", "energy_above_hull_meV_per_atom": 52, "band_gap_eV": 0.0, "band_gap_with_spin_orbit_eV": 0.0, "magnetic_order": "antiferromagnetic"}, "run_times": {"this_property": ["HSE06 single point with band energies, 4 runs (32 atoms, 25 k-points, bands at 7 k-points, spin-polarised): 12 to 14 min each on 32 vCPUs (AMD EPYC), summing to 51 min.", "PBEsol+U single point, 3 runs (32 atoms, 4 k-points, spin-polarised): 8 to 12 s each on 4 vCPUs (AMD EPYC), summing to 31 s.", "PBEsol+U search for the lowest filling of the orbitals (32 atoms, 4 k-points, spin-polarised, light settings): 10 s on 4 vCPUs (AMD EPYC).", "Together these used 27 vCPU-hours."]}}